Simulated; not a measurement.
{"formula": "MgBeSn2As4", "space_group": "I-4", "property": "piezoelectric response", "method": {"name": "r²SCAN+rVV10, from the Berry phases and stresses of strained cells, the Born charges and the vibrations at Γ, at 0 K, with the response to a field in r²SCAN", "program": "dft", "known_error": "In our tests of r²SCAN on three crystals like wurtzite, d₃₃ was 2 to 20% from the measured one, and a soft crystal's coefficients, or those whose electrons' and atoms' parts largely cancel, can be much further off."}, "notes": ["The coefficients are the independent ones of one domain, in Voigt's notation, with x along a and y in the plane of a and b. e is for a held strain, and d for a free crystal.", "The values leave out spin–orbit coupling.", "The remaining notes are on the crystal's structure and ground state.", "With spin–orbit coupling a gap in r²SCAN+rVV10 is usually too narrow, so it needn't be nearer the real one than the gap without."], "caution": "Some of these results are doubtful; see the notes after them.", "values": {"largest_longitudinal_e_C_per_m2": 0.03, "largest_longitudinal_d_pC_per_N": 0.6, "largest_shear_d_pC_per_N": 2.0, "size_of_hydrostatic_d_pC_per_N": 0.0, "largest_longitudinal_g_mV_m_per_N": 5.0, "largest_thickness_coupling_k2_percent": 0.0, "largest_shear_thickness_coupling_k2_percent": 0.0, "largest_clamped_film_e31f_C_per_m2": 0.07, "largest_harvesting_figure_GPa": 0.0, "e_C_per_m2": {"e14": 0.04, "e15": -0.02, "e31": -0.04, "e36": -0.03}, "d_pC_per_N": {"d14": 0.9, "d15": -0.5, "d31": -0.9, "d36": -0.8}, "elastic_constants_GPa": {"C11": 88.5, "C12": 47.9, "C13": 47.0, "C33": 98.0, "C44": 42.8, "C66": 43.7, "C16": -1.0}}, "structure": {"cell": {"a": 5.787, "c": 11.729}, "sites": [["Mg", "2a", 0, 0, 0], ["Be", "2c", 0, 0.5, 0.25], ["Sn", "2b", 0, 0, 0.5], ["Sn", "2d", 0, 0.5, 0.75], ["As", "8g", 0.2217, 0.273, 0.1341]], "relaxed_in": "r²SCAN+rVV10", "starting_structure": "a calculated one from the Open Quantum Materials Database"}, "ground_state": {"method": "r²SCAN+rVV10", "program": "dft", "energy_above_hull_meV_per_atom": 23, "magnetic_order": "none"}, "notes_on_the_results": {"notes": ["The longitudinal e is largest in size along (x, y, z) = (0.19, 0.79, 0.58), at +0.03 C/m². Of that, −0.23 comes from the electrons with the atoms held, and +0.26 from the atoms' shifts.", "A plate's most nearly longitudinal thickness vibration has a coupling k² of under 0.1%, however the plate is cut. A shear thickness vibration's k² is under 0.1% in any cut.", "In a film that its substrate holds in the plane, the transverse coefficient e₃₁,f, which is the charge on its faces for a stretch in the plane, is up to 0.07 C/m² in size, with the film's normal along (x, y, z) = (0.09, 0.77, 0.63). With that normal, e₃₁,f is −0.07 C/m² for a stretch along (x, y, z) = (0.79, 0.33, −0.52), against +0.01 for one across that. Of the −0.07, +0.12 comes from the electrons with the atoms held, and −0.19 from the atoms' shifts, to which the vibration at 298 cm⁻¹ (77% Mg and 22% As, by kinetic energy) gives −0.12. The harvesting figure e₃₁,f²/ε is under 0.1 GPa.", "In size, the largest longitudinal d is 0.6 pC/N, along (x, y, z) = (0.13, 0.81, 0.58). The largest voltage coefficient g of a plate with electrodes on its faces, which is d over the free crystal's permittivity, both along its normal, is 5.0 mV m/N, along (x, y, z) = (0.13, 0.81, 0.57). The largest shear coefficient of any cut is 2.0 pC/N in size, with the field along c, and the shear in the plane normal to the field. The crystal isn't polar, so an equal pressure on all sides gives no polarisation.", "No total e here reaches 0.1 C/m², and two programs' values can differ by 0.02 C/m², so e and the figures that follow from it are rough.", "The remaining notes are on the crystal's structure and ground state.", "At its size, the gap in r²SCAN+rVV10 is typically 20 to 40% too narrow, by our tests, and can be under half the real one."]}, "run_times": {"this_property": ["r²SCAN+rVV10 finite-difference Γ-point phonons with their ground state (8 atoms, 128 k-points): 84 s on 16 vCPUs (AMD EPYC).", "r²SCAN DFPT permittivity and Born charges with their ground state (8 atoms, 128 k-points, 9×9×9 k-mesh for the density and further k-points of its own for the field's response): 2.8 min on 4 vCPUs (AMD EPYC 9R45).", "r²SCAN+rVV10 single point with Berry-phase polarisation, 3 runs (8 atoms, 8×8×8 k-mesh): 62 s to 2.5 min each on 4 vCPUs, summing to 5.5 min.", "r²SCAN+rVV10 single point with Berry-phase polarisation, 2 runs (8 atoms, 8×8×8 k-mesh): 58 to 78 s each on 16 vCPUs.", "Together these used 92 vCPU-minutes."]}}